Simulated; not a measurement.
{"formula": "Zr4In3", "space_group": "P6/mmm", "property": "relaxed structure and formation energy", "method": {"name": "r²SCAN", "program": "dft", "known_error": "On alloys and other crystals with few anions or none in our tests, it missed measured formation enthalpies by 0.05 eV per atom and volumes by 1.5% on average. Its competing phases and elements may have used any of our builds. Put on one zero, their energies agreed within 0.13 meV per atom in nine of ten, but about one magnetic run in fifty ended in another state."}, "notes": ["A learned potential took the relaxation's first steps, and DFT finished it. No distortion of lower symmetry was looked for, except any that an order of spins or orbitals brings, so the crystal may be unstable against one.", "The hull is built from a list of measured and predicted phases of these elements, in the same method. Most of those were relaxed by a learned potential and then loosely by DFT, which in a few left the potential's cell as it was.", "In our tests the cohesive energies of 22 transition metals missed by 0.4 eV per atom on average, and a compound carries its elements' errors in proportion.", "The states at the Fermi level are averaged over about 0.1 eV.", "A label such as Zr1 counts that element's sites, in the structure's order.", "The formation energy is relative to ω-Zr (lower in r²SCAN than its usual form) and tetragonal In.", "Our list of phases has no other structure of this formula, so none was compared."], "structure": {"cell": {"a": 5.72, "c": 5.476}, "sites": [["Zr", "2c", "1/3", "2/3", 0], ["Zr", "2e", 0, 0, 0.2349], ["In", "3g", 0.5, 0, 0.5]], "relaxed_in": "r²SCAN", "before_relaxation": {"source": "a calculated one from the Alexandria database", "space_group": "P6/mmm", "cell": {"a": 5.742, "c": 5.491}, "sites": [["Zr", "2c", "1/3", "2/3", 0], ["Zr", "2e", 0, 0, 0.2361], ["In", "3g", 0.5, 0, 0.5]]}}, "values": {"formation_energy_eV_per_atom": -0.385, "energy_above_hull_meV_per_atom": 15, "cohesive_energy_eV_per_atom": 4.66, "band_gap_eV": 0.0, "states_at_fermi_level_per_eV_per_atom": 0.35, "unenhanced_sommerfeld_coefficient_mJ_per_K2_per_mol_of_atoms": 0.83, "density_g_per_cm3": 7.59, "volume_Å3_per_atom": 22.17, "magnetic_order": "none", "dimensions_of_bonding": 3, "is_polar": false, "nearest_neighbours_Å": {"Zr–Zr": 2.57, "In–In": 2.86, "Zr–In": 3.2}, "neighbours": {"Zr1": "6 In at 3.20 Å and 9 Zr (3 at 3.30 and 6 at 3.54 Å)", "Zr2": "8 Zr (1 at 2.57, 1 at 2.90 and 6 at 3.54 Å) and 6 In at 3.21 Å", "In": "4 In at 2.86 Å and 8 Zr (4 at 3.20 and 4 at 3.21 Å) [icosahedron]"}, "lowest_mixture_of_other_formulas": [{"formula": "Zr5In3", "space_group": "I4/mcm", "share_of_atoms": 0.571, "formation_energy_eV_per_atom": -0.375, "structure_is_by_analogy": true}, {"formula": "ZrIn", "space_group": "P4/mmm", "share_of_atoms": 0.429, "formation_energy_eV_per_atom": -0.434, "structure_is_from": "the Materials Project"}], "energy_above_that_mixture_meV_per_atom": 15}, "notes_on_the_results": {"notes": ["The relaxed crystal is itself among the listed phases, one built by analogy with a form of Zr₄Al₃.", "No lower state came from starting with parallel spins."]}, "run_times": {"relaxation_and_ground_state": ["The learned potential PET-MAD, first guess at the structure, which DFT may not use (7 atoms): 11 s on 4 vCPUs (AMD EPYC).", "r²SCAN single point, 5 runs (7 atoms): from 6 s (252 k-points, light settings) to 10 s (80 k-points, spin-polarised) on 4 vCPUs (AMD EPYC), summing to 42 s.", "r²SCAN relaxation (7 atoms, 7×7×7 k-mesh, 5 steps): 10 s on 4 vCPUs (AMD EPYC).", "r²SCAN relaxation (7 atoms, 9×9×9 k-mesh, 4 steps): 8 s on 16 vCPUs (AMD EPYC).", "r²SCAN single point with band energies (7 atoms, 7×7×7 k-mesh, bands at 133 k-points): 13 s on 4 vCPUs (AMD EPYC).", "Together these used 7.2 vCPU-minutes."]}}